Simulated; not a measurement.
{"material": "amorphous Ta₅₀Cu₅₀", "nominal_atomic_percent": {"Cu": 50, "Ta": 50}, "how_its_cells_were_made": "The learned potential PET-MAD-S 1.6 cooled 6 melts of about 100 atoms (starting temperature 2200 to 2400 K) at 17 to 19 K/ps, with its pressure corrected to DFT's, to 45% of their starting temperature, and then to 300 K in a few ps. VASP, in r²SCAN at one k-point, without spin, then relaxed each glass's atoms and volume at 0 K. So fast a quench leaves more disorder than a real glass has, and the composition may really crystallise or unmix.", "cell": "Number 3 of 6. One cell's values scatter about the glass's.", "atoms_in_the_cell": {"Cu": 50, "Ta": 50}, "structure": {"method": "A learned potential's quench, relaxed in r²SCAN by VASP.", "cubic_cell_side_angstrom": 11.471, "positions_angstrom": {"Cu": [[10.3, 3.51, 5.74], [3.47, 8.45, 5.38], [7.86, 7.35, 6.49], [5.08, 6.93, 1.92], [1.06, 3.92, 9.31], [6.76, 1.99, 3.24], [8.57, 10.43, 6.14], [3.46, 10.86, 2.89], [9.02, 8.84, 7.9], [3.65, 3.23, 0.66], [2.38, 7.6, 7.37], [3.15, 3.44, 3.54], [4.54, 9.43, 1.22], [3.26, 4.68, 10.16], [0.49, 1.98, 4.13], [4.33, 2.42, 9.9], [4.88, 1.53, 4.85], [4.35, 10.67, 5.17], [9.55, 6.32, 7.88], [3.12, 5.33, 1.72], [7.06, 2.3, 5.72], [2.64, 2.58, 8.3], [1.38, 7.07, 5.32], [6.26, 9.19, 5.93], [2.16, 1.29, 2.14], [8.1, 8.63, 4.49], [1.59, 6.37, 9.51], [4.52, 1.82, 2.49], [10.85, 11.29, 5.5], [1.22, 5.24, 0.15], [11.32, 8.19, 7.1], [10.65, 5.66, 10.0], [3.42, 0.58, 6.97], [11.28, 10.89, 10.64], [7.03, 11.11, 4.28], [9.37, 10.42, 3.66], [0.01, 1.61, 9.44], [2.46, 0.71, 4.7], [10.15, 5.45, 0.93], [8.23, 11.19, 8.62], [9.0, 7.28, 11.44], [10.51, 7.99, 9.51], [4.93, 2.45, 7.32], [1.77, 1.91, 11.16], [5.32, 5.38, 11.33], [2.94, 2.74, 5.86], [4.91, 0.32, 8.93], [4.09, 9.56, 7.5], [1.34, 3.49, 1.82], [5.79, 11.25, 2.21]], "Ta": [[9.06, 1.37, 10.58], [7.51, 5.76, 1.42], [4.23, 7.12, 9.16], [3.06, 7.44, 0.21], [5.47, 4.32, 2.48], [3.66, 6.16, 4.17], [0.39, 5.55, 7.37], [5.53, 4.62, 8.74], [11.04, 1.16, 1.39], [2.23, 8.48, 2.92], [6.7, 6.48, 4.13], [10.61, 4.01, 3.06], [9.15, 1.46, 6.93], [8.08, 4.21, 4.14], [7.08, 2.19, 8.8], [11.11, 8.72, 4.47], [1.22, 4.46, 5.0], [2.1, 0.11, 9.16], [9.46, 7.14, 2.85], [5.34, 6.81, 6.69], [3.09, 5.0, 7.25], [8.17, 4.35, 10.48], [10.43, 9.79, 1.4], [0.71, 10.86, 3.29], [6.51, 9.21, 8.59], [0.77, 6.2, 2.76], [1.62, 10.16, 6.44], [1.88, 10.22, 0.61], [8.22, 0.31, 1.63], [7.59, 9.05, 1.84], [4.0, 9.71, 10.12], [6.51, 11.04, 10.98], [10.88, 10.75, 8.1], [8.59, 3.06, 1.55], [9.89, 3.52, 8.5], [5.26, 4.24, 5.4], [8.74, 9.62, 10.6], [4.02, 0.54, 0.31], [5.31, 8.84, 3.61], [6.27, 2.45, 0.2], [0.59, 1.69, 6.9], [9.27, 1.48, 4.04], [6.23, 0.11, 6.8], [10.12, 6.13, 5.26], [7.67, 4.67, 6.94], [7.37, 6.71, 9.15], [10.92, 3.35, 11.28], [6.11, 8.0, 11.14], [1.42, 8.94, 9.4], [0.3, 7.67, 0.37]]}}, "density": {"method": "The volume that VASP's r²SCAN gave after the learned potential's quench.", "known_error": "Against 31 measured amorphous metals it was 3% high on average, and its root-mean-square error in a change was 9%.", "g_per_cm3": 13.4}, "resistivity": {"method": "Calculated by the Kubo–Greenwood formula, in r²SCAN without spin, by our plane-wave PAW DFT code, at 500 eV on a shifted 3×3×3 mesh. The formula's delta function is broadened to a half-width of 0.1 eV at 1/e of its height. The conductivity is averaged over the axes. The structure is VASP's relaxed one, with no thermal motion, so the temperature enters only by the Fermi function. Spin–orbit coupling, localisation beyond the cell, and a real sample's impurities, voids and surfaces are left out.", "known_error": "It narrowly missed our bar on 93 measured amorphous metals with under 40% of Mn, Fe and Co. It was about 10% low on average, and the root-mean-square error of the logarithm was 26% (32% among films), against 53% for one constant. By a split made afterwards, the 71 that are based on transition metals give 21% against 28%, with 83% of clearly different pairs in the right order, where our bar is 85%. All ten that measure over 300 µΩ cm came out at 0.4 to 0.7 of that. Only one of the 93 held nitrogen, and none was a boride or phosphide of an early transition metal.", "at_300_k_microohm_cm": 146.0, "at_other_broadenings_microohm_cm": {"0.05 eV": 162.0, "0.2 eV": 144.0, "0.4 eV": 145.0}, "notes_on_the_results": {"cautions": ["Among the checked alloys that were calculated at 100 to 200 µΩ cm, one constant did as well as this method (22%), so a small difference from another such alloy may not be real."]}}, "density_of_states": {"method": "Our sums over the same levels, in r²SCAN without spin, by our plane-wave PAW DFT code, each broadened by exp(−x²/s²) with s = 0.15 eV, and counting both spins.", "known_error": "It wasn't checked against measurements. A measured Sommerfeld coefficient is larger than the bare one, by the electrons' coupling to vibrations and spins.", "at_the_fermi_level_per_ev_and_atom": 0.66}, "run_times": ["r²SCAN ground state and Kubo–Greenwood sums in our DFT code (100 atoms): 332 s on 16 vCPUs (AMD EPYC)."]}